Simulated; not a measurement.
{"formula": "Ca8Ir2Cu", "space_group": "Cm", "property": "orbital make-up of the electronic states", "method": {"name": "r²SCAN, with Löwdin's projections of the states", "program": "our DFT code", "known_error": "In our tests on 61 crystals, our DFT code and VASP agreed within 0.05 eV on a centre and 1 point on a share nine times in ten, but another choice of orbitals often changes a share by 10 to 60% of itself, and typically moves a centre by 0.1 eV, or by 0.3 for an early metal's d and 0.7 for a metal's p."}, "notes": ["Our DFT code projects the states on free atoms' orbitals, made orthogonal by Löwdin's method, and our own script averages over energy, so counts and shares are approximate.", "A shell's centre is the mean energy of the middle 80% of its filled states, over all its element's atoms, and its marks are the means around their 10% and 90% points. Its count includes its share of the bonds, so a formally empty shell has one too.", "Energies are from the Fermi level, and states are counted down to −12 eV. A shell may have gaps between its marks, so its centre is a mean and needn't be a level. Weight in a distant band can pull a mark far out, and the centre too.", "Densities of states are of both spins, and are converged to about 5%, except beside narrow peaks and in dips. Those at the Fermi level are averaged over about 0.1 eV, so beside a steep edge they take in its tail.", "The rest of the states lies in shells that aren't named, such as most elements' outer s, or in no orbital, as between the atoms. Most metals' empty p shells aren't projected on, so their neighbours' counts and shares take in part of that weight.", "The empty d shell of Ca is projected on for the shares, and not for the counts.", "The d shell of Ca is wide enough to take in part of the neighbours' states, so its weight at the Fermi level can be too high.", "These states are calculated without spin–orbit coupling, which would split Ir 5d."], "structure": {"cell": {"a": 8.846, "b": 12.909, "c": 5.893, "beta": 105.29}, "sites": [["Ca", "2a", 0, 0, 0], ["Ca", "2a", 0.2501, 0, 0.5866], ["Ca", "4b", 0.1211, 0.2673, 0.7876], ["Ca", "4b", 0.3235, 0.3641, 0.3721], ["Ca", "4b", 0.423, 0.1365, 0.1933], ["Ir", "4b", 0.1253, 0.1854, 0.291], ["Cu", "2a", 0.6223, 0, 0.9415]], "relaxed_in": "r²SCAN", "starting_structure": "a calculated one from the Alexandria database"}, "values": {"filled_shells": {"Ir 5d": {"electrons_per_atom": 8.9, "centre_eV": -1.93, "lower_mark_eV": -2.2, "upper_mark_eV": -1.5}, "Cu 3d": {"electrons_per_atom": 9.9, "centre_eV": -2.66, "lower_mark_eV": -2.7, "upper_mark_eV": -2.5}}, "states_at_the_fermi_level_per_eV_per_atom": 0.45, "mean_states_per_eV_per_atom_in_ranges_from_the_fermi_level": {"−1.5 to 0 eV": 0.5, "−0.3 to 0 eV": 0.61, "0 to 0.3 eV": 0.43, "0 to 1.5 eV": 0.74}, "shares_at_the_fermi_level_percent": {"Ca 3d": 53, "Ir 5d": 7, "Cu 3d": 1, "the rest": 39}, "states_at_the_fermi_level_per_eV_per_atom_of_its_element": {"Ca 3d": 0.33, "Ir 5d": 0.18, "Cu 3d": 0.039}}, "ground_state": {"method": "r²SCAN", "program": "our DFT code", "energy_above_hull_meV_per_atom": 75, "magnetic_order": "none"}, "notes_on_the_results": {"notes": ["Within 1.5 eV of the Fermi level the density of states, per eV and atom and averaged over about 0.1 eV, is highest (1.19) at the upper end of that range. Within 1.5 eV of the Fermi level it is lowest (0.33) at −0.65 eV."]}, "run_times": {"this_property": ["Our DFT code, r²SCAN single point with density of states, 2 runs (11 atoms, 150 k-points, 972-point k-mesh for the density of states): 90 s to 1.8 min each on 16 vCPUs (AMD EPYC).", "Of these, the runs added for the analysis of the shells (methods run: r²SCAN) used 28 vCPU-minutes.", "Of these, the runs added for the analysis of the Fermi level (methods run: r²SCAN) used 24 vCPU-minutes.", "A calculation may also rest on runs that weren't added for it."]}}